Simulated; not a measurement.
{"material": "ScGa₂ on InP(110)", "family": "metallic compounds on III–V and II–VI semiconductors", "design": {"semiconductor": "InP", "face": "(110)", "contact": "ScGa2"}, "name": "ScGa₂ on InP(110)", "semiconductor": "InP", "semiconductor_face": "(110)", "contact": "ScGa2", "contact_structure": "relaxed from COD 1523235", "contact_space_group": "Imma", "spin": "none, so any magnetic order is left out", "terminating_element": null, "segregated_element": null, "method": "Periodic cells of alternating semiconductor and contact, each with two interfaces and its own orientation of the contact, which takes the strain. The learned potential PET-MAD chose each cell's endings and arrangement. Our DFT code then relaxed all but the semiconductor's middle in r²SCAN (PAW, 480 eV). A barrier joins r²SCAN's Fermi level to the bulk's HSE06 band edges through the electrostatic potential in that middle, with spin–orbit coupling in the valence edge. It and the interface energy are means of the cell's two interfaces. The interface energy is against the bulk semiconductor and the strained contact, whose strain energy is the learned potential's, at the chemical potentials given, which are in the middle of any range that is left free, and against the pure element for any added atoms. That with no reservoir has each cell at the potentials that favour it least, of those that the two crystals allow. A relaxation has settled once its forces are under 0.12 eV/Å and the next step promises under 0.03 eV, or once they are under 0.35 eV/Å and two steps have gained under 0.03 eV.", "check_against_measurements": {"summary": "This method failed its comparison with measurements on such contacts. Against 47 published barriers of cleanly laid contacts on III–V crystals, nearly all pure metals and two on an antimony-covered face, it was 0.30 eV off (root mean square), and 0.19 eV too low on average. The difference between two contacts on one crystal was 0.22 eV off, which is worse than the 0.17 eV of predicting none, though the difference between two semiconductors under one metal did beat that. These compounds, the ordered alloys and interface energies are unchecked. So these values are this method's, and aren't known to be a real contact's.", "properties": {}}, "notes": ["every interface is clean and at 0 K; the search lets the outer 3 to 4 Å of each crystal mix, which for a reactive metal can take up most or all of the contact, as that may be only 11 Å thick", "the search is short and can miss the lowest arrangement, and the barriers have no image lowering or band bending", "the k-mesh is shifted to leave out the zone's centre, so states at a band's very edge aren't sampled; a negative barrier means that the Fermi level lies in the band, and its size is rough", "VASP supplied the band edges' small steps from the k-mesh to the true extrema, and the spin–orbit shift"], "caution": "Some of these results are doubtful; see the notes after them.", "electron_barrier_eV": 0.13, "hole_barrier_eV": 1.21, "hse06_band_gap_eV": 1.34, "interface_energy_J_per_m2": 0.4, "interface_energy_with_no_reservoir_J_per_m2": 0.93, "values_are": "means over the cells", "cells_without_a_result": 0, "barrier_standard_error_eV": 0.08, "barrier_standard_error_is": "from the 0.14 eV by which such a contact's cells usually scatter", "chemical_potentials_against_the_elements_eV": {"In": -0.38, "P": -0.38, "Sc": -0.96, "Ga": -0.48}, "cells": [{"contact_face": "(010)", "contact_strains_percent": [6.1, -3.7], "area_angstrom2": 98.6, "formula": "Ga39In44P49Sc26", "electron_barrier_eV": 0.14, "hole_barrier_eV": 1.19, "interface_energy_J_per_m2": 0.31, "rough_electron_barriers_at_the_semiconductors_upper_and_lower_faces_from_the_field_in_its_middle_eV": [-0.01, 0.29], "k_mesh": [4, 2, 1], "largest_force_eV_per_angstrom": 0.083, "relaxation_settled": true, "thickest_mixed_layer_angstrom": 2.8, "contact_atoms": 65, "contact_atoms_over_3.6_angstrom_from_the_semiconductors": 30, "structure_from_the_learned_potential": {"lattice_angstrom": [[8.349, 0.0, 0.0], [0.0, 11.807, 0.0], [2.92, -3.288, 36.227]], "species": ["Ga", "Ga", "Ga", "Ga", "Ga", "Ga", "Ga", "Ga", "Ga", "Ga", "Ga", "Ga", "In", "Sc", "Sc", "Sc", "Sc", "Sc", "Ga", "Ga", "P", "P", "Sc", "P", "P", "Sc", "In", "In", "P", "Ga", "P", "In", "P", "In", "In", "In", "P", "P", "P", "P", "P", "In", "In", "P", "In", "In", "In", "In", "In", "In", "P", "P", "P", "P", "In", "In", "In", "In", "P", "P", "P", "P", "In", "In", "In", "In", "P", "P", "P", "P", "In", "In", "In", "In", "P", "P", "P", "P", "In", "In", "In", "In", "P", "P", "P", "P", "In", "In", "In", "In", "P", "P", "P", "P", "P", "In", "P", "P", "P", "In", "In", "In", "In", "P", "In", "In", "In", "P", "P", "P", "Sc", "P", "P", "In", "Sc", "Sc", "P", "Sc", "Sc", "P", "Sc", "Sc", "Ga", "Ga", "Ga", "Ga", "Ga", "Ga", "Ga", "Ga", "Ga", "Ga", "Ga", "Ga", "Sc", "Sc", "Sc", "Sc", "Sc", "Sc", "Ga", "Ga", "Ga", "Ga", "Ga", "Ga", "Ga", "Ga", "Ga", "Ga", "Ga", "Ga", "Sc", "Sc", "Sc", "Sc", "Sc", "Sc"], "cartesian_positions_angstrom": [[1.495, 5.528, -16.158], [1.392, 9.317, -15.821], [0.12, 3.528, -15.796], [0.063, 11.456, -15.674], [1.719, 1.546, -15.63], [8.101, 7.351, -15.67], [4.251, 5.341, -15.458], [5.908, 11.44, -15.405], [5.507, 7.527, -15.306], [5.858, 3.45, -15.289], [4.038, 9.475, -15.028], [4.268, 1.504, -14.862], [2.598, 6.976, -13.991], [7.59, 1.828, -13.668], [2.393, 3.542, -13.677], [7.43, 9.261, -13.634], [6.542, 5.622, -13.579], [2.188, 11.342, -13.575], [5.138, 10.953, -13.18], [5.04, 3.191, -12.855], [0.13, 4.223, -12.81], [1.491, 8.981, -12.52], [4.1, 8.815, -11.933], [6.451, 7.482, -11.671], [2.106, 1.496, -11.634], [0.636, 6.455, -11.555], [3.978, 5.599, -11.522], [8.246, 11.567, -11.52], [6.078, 1.559, -11.386], [4.078, 0.196, -11.203], [0.115, 4.661, -9.546], [1.984, 8.719, -9.545], [4.139, 10.276, -9.527], [2.042, 2.969, -9.431], [6.331, 8.788, -9.378], [6.403, 3.114, -9.361], [4.196, 4.386, -9.282], [8.335, 10.342, -9.309], [2.09, 1.472, -7.346], [6.274, 1.504, -7.343], [2.084, 7.418, -7.316], [0.037, 5.882, -7.31], [4.18, 11.801, -7.318], [6.266, 7.351, -7.296], [4.144, 5.927, -7.274], [8.342, 0.033, -7.25], [2.087, 2.952, -5.218], [2.087, 8.855, -5.218], [6.262, 2.952, -5.218], [6.262, 8.855, -5.218], [0.0, 10.331, -5.218], [0.0, 4.428, -5.218], [4.174, 10.331, -5.218], [4.174, 4.428, -5.218], [4.174, 5.904, -3.131], [4.174, 0.0, -3.131], [0.0, 5.904, -3.131], [0.0, 0.0, -3.131], [2.087, 1.476, -3.131], [2.087, 7.38, -3.131], [6.262, 1.476, -3.131], [6.262, 7.38, -3.131], [6.262, 8.855, -1.044], [6.262, 2.952, -1.044], [2.087, 8.855, -1.044], [2.087, 2.952, -1.044], [4.174, 4.428, -1.044], [4.174, 10.331, -1.044], [0.0, 4.428, -1.044], [0.0, 10.331, -1.044], [0.0, 0.0, 1.044], [0.0, 5.904, 1.044], [4.174, 0.0, 1.044], [4.174, 5.904, 1.044], [6.262, 7.38, 1.044], [6.262, 1.476, 1.044], [2.087, 7.38, 1.044], [2.087, 1.476, 1.044], [2.087, 2.952, 3.131], [2.087, 8.855, 3.131], [6.262, 2.952, 3.131], [6.262, 8.855, 3.131], [0.0, 10.331, 3.131], [0.0, 4.428, 3.131], [4.174, 10.331, 3.131], [4.174, 4.428, 3.131], [4.174, 5.904, 5.218], [4.174, 0.0, 5.218], [0.0, 5.904, 5.218], [0.0, 0.0, 5.218], [2.087, 1.476, 5.218], [2.087, 7.38, 5.218], [6.262, 1.476, 5.218], [6.262, 7.38, 5.218], [4.204, 4.279, 7.138], [6.189, 8.876, 7.241], [0.09, 4.394, 7.259], [4.096, 10.303, 7.309], [8.3, 10.333, 7.325], [6.343, 2.903, 7.358], [2.111, 2.834, 7.381], [2.009, 8.781, 7.454], [4.146, 5.615, 9.208], [6.196, 7.305, 9.233], [8.337, 0.202, 9.256], [4.235, 0.086, 9.282], [8.346, 5.883, 9.295], [2.171, 1.554, 9.631], [6.24, 1.67, 9.64], [1.748, 7.902, 10.047], [7.429, 8.944, 10.913], [0.352, 4.192, 11.163], [4.919, 10.068, 11.195], [3.523, 3.874, 11.378], [4.437, 7.494, 11.357], [2.303, 9.931, 11.755], [0.106, 11.213, 11.725], [6.145, 0.386, 12.096], [1.141, 1.954, 12.224], [6.823, 6.946, 12.343], [1.094, 6.307, 12.382], [6.453, 4.363, 12.365], [4.335, 2.237, 13.604], [4.594, 10.045, 13.7], [2.955, 0.186, 13.712], [4.278, 5.929, 13.711], [3.019, 8.075, 13.811], [2.664, 4.086, 14.031], [6.941, 2.195, 14.14], [0.529, 8.308, 14.393], [0.175, 0.218, 14.506], [7.062, 9.989, 14.582], [0.209, 4.069, 14.528], [7.312, 6.252, 14.591], [5.278, 0.204, 15.668], [5.177, 8.023, 15.761], [5.246, 4.209, 15.67], [2.3, 10.118, 15.763], [2.136, 2.041, 15.764], [2.08, 6.181, 15.795], [7.018, 10.017, 17.172], [7.156, 2.158, 16.85], [7.078, 6.225, 17.173], [0.303, 0.16, 17.142], [0.265, 4.181, 17.109], [0.38, 8.174, 17.054], [3.014, 0.258, 17.758], [2.859, 4.086, 17.805], [2.932, 8.09, 17.861], [4.582, 2.218, 17.509], [4.403, 6.076, 17.735], [4.487, 10.042, 17.852], [6.318, 0.173, 19.037], [6.3, 4.187, 18.976], [6.333, 8.099, 19.201], [1.03, 2.188, 19.034], [1.022, 6.117, 19.034], [1.115, 10.108, 19.046]]}, "structure_relaxed_in_r2scan": {"lattice_angstrom": [[8.349, 0.0, 0.0], [0.0, 11.807, 0.0], [2.896, -3.311, 36.208]], "species": ["Ga", "Ga", "Ga", "Ga", "Ga", "Ga", "Ga", "Ga", "Ga", "Ga", "Ga", "Ga", "In", "Sc", "Sc", "Sc", "Sc", "Sc", "Ga", "Ga", "P", "P", "Sc", "P", "P", "Sc", "In", "In", "P", "Ga", "P", "In", "P", "In", "In", "In", "P", "P", "P", "P", "P", "In", "In", "P", "In", "In", "In", "In", "In", "In", "P", "P", "P", "P", "In", "In", "In", "In", "P", "P", "P", "P", "In", "In", "In", "In", "P", "P", "P", "P", "In", "In", "In", "In", "P", "P", "P", "P", "In", "In", "In", "In", "P", "P", "P", "P", "In", "In", "In", "In", "P", "P", "P", "P", "P", "In", "P", "P", "P", "In", "In", "In", "In", "P", "In", "In", "In", "P", "P", "P", "Sc", "P", "P", "In", "Sc", "Sc", "P", "Sc", "Sc", "P", "Sc", "Sc", "Ga", "Ga", "Ga", "Ga", "Ga", "Ga", "Ga", "Ga", "Ga", "Ga", "Ga", "Ga", "Sc", "Sc", "Sc", "Sc", "Sc", "Sc", "Ga", "Ga", "Ga", "Ga", "Ga", "Ga", "Ga", "Ga", "Ga", "Ga", "Ga", "Ga", "Sc", "Sc", "Sc", "Sc", "Sc", "Sc"], "cartesian_positions_angstrom": [[1.532, 5.477, -16.128], [1.423, 9.397, -15.881], [0.04, 3.559, -15.814], [0.03, 11.483, -15.654], [1.673, 1.591, -15.67], [8.161, 7.388, -15.705], [4.226, 5.36, -15.398], [5.88, 11.454, -15.392], [5.538, 7.506, -15.328], [5.824, 3.444, -15.276], [4.074, 9.461, -14.968], [4.234, 1.502, -14.882], [2.499, 7.069, -14.041], [7.698, 1.878, -13.596], [2.428, 3.542, -13.665], [7.436, 9.273, -13.667], [6.682, 5.581, -13.658], [2.195, 11.371, -13.616], [5.186, 10.969, -13.126], [5.083, 3.17, -12.847], [0.203, 4.235, -12.708], [1.436, 9.044, -12.557], [4.049, 8.842, -11.916], [6.37, 7.435, -11.705], [2.033, 1.49, -11.662], [0.6, 6.527, -11.55], [4.072, 5.651, -11.605], [8.188, 11.493, -11.527], [6.057, 1.55, -11.369], [4.033, 0.191, -11.206], [0.093, 4.673, -9.549], [2.033, 8.6, -9.545], [4.114, 10.279, -9.514], [2.022, 2.977, -9.463], [6.317, 8.783, -9.404], [6.379, 3.135, -9.367], [4.167, 4.417, -9.349], [8.37, 10.271, -9.318], [2.081, 1.482, -7.357], [6.273, 1.508, -7.344], [2.074, 7.395, -7.267], [0.022, 5.88, -7.315], [4.175, 11.811, -7.332], [6.246, 7.348, -7.298], [4.13, 5.908, -7.299], [8.341, 0.011, -7.291], [2.087, 2.952, -5.218], [2.087, 8.855, -5.218], [6.262, 2.952, -5.218], [6.262, 8.855, -5.218], [0.0, 10.331, -5.218], [0.0, 4.428, -5.218], [4.174, 10.331, -5.218], [4.174, 4.428, -5.218], [4.174, 5.904, -3.131], [4.174, 0.0, -3.131], [0.0, 5.904, -3.131], [0.0, 0.0, -3.131], [2.087, 1.476, -3.131], [2.087, 7.38, -3.131], [6.262, 1.476, -3.131], [6.262, 7.38, -3.131], [6.262, 8.855, -1.044], [6.262, 2.952, -1.044], [2.087, 8.855, -1.044], [2.087, 2.952, -1.044], [4.174, 4.428, -1.044], [4.174, 10.331, -1.044], [0.0, 4.428, -1.044], [0.0, 10.331, -1.044], [0.0, 0.0, 1.044], [0.0, 5.904, 1.044], [4.174, 0.0, 1.044], [4.174, 5.904, 1.044], [6.262, 7.38, 1.044], [6.262, 1.476, 1.044], [2.087, 7.38, 1.044], [2.087, 1.476, 1.044], [2.087, 2.952, 3.131], [2.087, 8.855, 3.131], [6.262, 2.952, 3.131], [6.262, 8.855, 3.131], [0.0, 10.331, 3.131], [0.0, 4.428, 3.131], [4.174, 10.331, 3.131], [4.174, 4.428, 3.131], [4.174, 5.904, 5.218], [4.174, 0.0, 5.218], [0.0, 5.904, 5.218], [0.0, 0.0, 5.218], [2.087, 1.476, 5.218], [2.087, 7.38, 5.218], [6.262, 1.476, 5.218], [6.262, 7.38, 5.218], [4.189, 4.318, 7.16], [6.203, 8.886, 7.256], [0.079, 4.419, 7.278], [4.101, 10.306, 7.293], [8.308, 10.355, 7.344], [6.323, 2.935, 7.361], [2.109, 2.862, 7.379], [2.007, 8.796, 7.468], [4.123, 5.673, 9.237], [6.218, 7.326, 9.247], [8.339, 0.263, 9.261], [4.254, 0.068, 9.28], [8.345, 5.92, 9.337], [2.207, 1.584, 9.613], [6.22, 1.684, 9.616], [1.822, 7.882, 10.035], [7.431, 8.933, 11.004], [0.268, 4.116, 11.106], [4.944, 10.093, 11.208], [3.562, 3.818, 11.365], [4.477, 7.535, 11.376], [2.315, 9.904, 11.708], [0.128, 11.231, 11.71], [6.155, 0.419, 12.073], [1.155, 1.962, 12.218], [6.848, 6.862, 12.282], [1.095, 6.212, 12.357], [6.441, 4.308, 12.387], [4.402, 2.247, 13.651], [4.601, 10.041, 13.696], [3.0, 0.193, 13.728], [4.27, 5.973, 13.744], [2.983, 8.08, 13.761], [2.669, 4.096, 13.95], [7.023, 2.151, 14.183], [0.497, 8.247, 14.323], [0.261, 0.184, 14.491], [7.105, 9.986, 14.612], [0.229, 4.082, 14.521], [7.276, 6.212, 14.583], [5.288, 0.173, 15.688], [5.177, 8.033, 15.721], [5.188, 4.198, 15.665], [2.276, 10.076, 15.744], [2.134, 2.083, 15.724], [2.086, 6.181, 15.778], [7.03, 9.995, 17.203], [7.12, 2.167, 16.878], [7.062, 6.177, 17.181], [0.322, 0.164, 17.137], [0.276, 4.164, 17.108], [0.367, 8.13, 17.038], [2.93, 0.227, 17.729], [2.866, 4.101, 17.758], [2.92, 8.081, 17.828], [4.541, 2.18, 17.501], [4.444, 6.097, 17.67], [4.482, 10.046, 17.809], [6.346, 0.175, 19.021], [6.271, 4.175, 18.983], [6.317, 8.064, 19.165], [1.005, 2.196, 19.032], [1.002, 6.103, 19.036], [1.072, 10.076, 19.026]]}}, {"contact_face": "(110)", "contact_strains_percent": [6.1, 1.4], "area_angstrom2": 98.6, "formula": "Ga47In49P51Sc28", "electron_barrier_eV": 0.15, "hole_barrier_eV": 1.18, "interface_energy_J_per_m2": 0.48, "rough_electron_barriers_at_the_semiconductors_upper_and_lower_faces_from_the_field_in_its_middle_eV": [0.22, 0.08], "k_mesh": [4, 2, 1], "largest_force_eV_per_angstrom": 0.095, "relaxation_settled": true, "thickest_mixed_layer_angstrom": 1.4, "contact_atoms": 75, "contact_atoms_over_3.6_angstrom_from_the_semiconductors": 45, "structure_from_the_learned_potential": {"lattice_angstrom": [[-8.349, 0.0, 0.0], [-4.174, -11.807, 0.0], [-0.135, 5.098, 40.284]], "species": ["Ga", "Ga", "Ga", "Ga", "Ga", "Ga", "Sc", "Sc", "Sc", "Ga", "Ga", "Ga", "Ga", "Ga", "Ga", "Sc", "Sc", "Sc", "P", "P", "In", "Sc", "P", "P", "In", "In", "P", "P", "In", "In", "P", "In", "In", "P", "In", "In", "P", "P", "P", "In", "P", "In", "P", "P", "P", "In", "In", "In", "In", "P", "In", "In", "In", "In", "P", "P", "P", "P", "In", "In", "In", "In", "P", "P", "P", "P", "In", "In", "In", "In", "P", "P", "P", "P", "In", "In", "In", "In", "P", "P", "P", "P", "In", "In", "In", "In", "P", "P", "P", "P", "In", "In", "In", "In", "P", "P", "P", "P", "P", "P", "In", "P", "In", "In", "In", "P", "In", "In", "P", "In", "P", "P", "In", "P", "In", "P", "Ga", "P", "Ga", "Sc", "Sc", "Sc", "In", "Ga", "Ga", "P", "Ga", "Sc", "Sc", "Sc", "Ga", "Ga", "Ga", "Ga", "Ga", "Ga", "Sc", "Sc", "Sc", "Ga", "Ga", "Ga", "Ga", "Ga", "Ga", "Sc", "Sc", "Sc", "Ga", "Ga", "Ga", "Ga", "Ga", "Ga", "Sc", "Sc", "Sc", "Ga", "Ga", "Ga", "Ga", "Ga", "Ga", "Sc", "Sc", "Sc", "Ga", "Ga", "Ga", "Ga", "Ga", "Ga", "Sc", "Sc", "Sc"], "cartesian_positions_angstrom": [[-1.466, -1.416, -17.514], [-9.738, -9.262, -17.273], [-5.723, -5.324, -17.2], [-3.885, -0.842, -17.217], [-8.256, -4.708, -17.094], [-4.113, -8.606, -17.136], [-11.672, -11.341, -16.785], [-3.426, -3.57, -16.406], [-7.57, -7.482, -16.335], [-8.088, -2.308, -15.983], [-4.021, -6.468, -15.656], [-6.071, -9.816, -15.792], [-5.613, -1.752, -15.745], [-9.865, -5.664, -15.394], [-8.629, -10.846, -15.379], [-1.824, -0.649, -14.721], [-10.544, -8.732, -14.397], [-6.894, -4.387, -14.35], [-4.234, -10.562, -14.477], [-8.394, -6.906, -13.841], [-2.063, -3.7, -13.626], [-6.576, -0.205, -13.659], [-8.303, -2.236, -13.616], [-4.057, -7.225, -13.418], [-6.239, -8.546, -13.449], [-4.524, -2.356, -13.392], [-10.388, -10.192, -11.761], [-6.127, -4.318, -11.703], [-4.213, -0.086, -11.55], [-8.22, -5.874, -11.415], [-6.433, -10.221, -11.472], [-4.284, -11.55, -11.358], [-4.14, -5.862, -11.304], [-2.003, -4.513, -11.25], [-6.252, -2.922, -9.502], [-10.413, -8.885, -9.484], [-8.329, -1.407, -9.426], [-8.326, -7.398, -9.39], [-4.173, -1.432, -9.375], [-2.071, -2.866, -9.331], [-4.176, -7.451, -9.34], [-6.283, -8.88, -9.292], [-6.264, -4.398, -7.385], [-10.417, -10.308, -7.35], [-2.088, -4.417, -7.302], [-8.31, 0.005, -7.282], [-4.179, -5.895, -7.29], [-8.349, -5.884, -7.294], [-4.19, 0.003, -7.274], [-6.252, -10.38, -7.265], [-6.262, -2.952, -5.218], [-2.087, -2.952, -5.218], [-6.262, -8.855, -5.218], [-10.436, -8.855, -5.218], [-8.349, -7.38, -5.218], [-4.174, -7.38, -5.218], [-4.174, -1.476, -5.218], [-8.349, -1.476, -5.218], [-4.174, 0.0, -3.131], [0.0, 0.0, -3.131], [-4.174, -5.904, -3.131], [-8.349, -5.904, -3.131], [-6.262, -4.428, -3.131], [-2.087, -4.428, -3.131], [-6.262, -10.331, -3.131], [-10.436, -10.331, -3.131], [-6.262, -8.855, -1.044], [-10.436, -8.855, -1.044], [-2.087, -2.952, -1.044], [-6.262, -2.952, -1.044], [-4.174, -1.476, -1.044], [-8.349, -1.476, -1.044], [-4.174, -7.38, -1.044], [-8.349, -7.38, -1.044], [-4.174, -5.904, 1.044], [-8.349, -5.904, 1.044], [0.0, 0.0, 1.044], [-4.174, 0.0, 1.044], [-6.262, -10.331, 1.044], [-10.436, -10.331, 1.044], [-2.087, -4.428, 1.044], [-6.262, -4.428, 1.044], [-2.087, -2.952, 3.131], [-6.262, -2.952, 3.131], [-10.436, -8.855, 3.131], [-6.262, -8.855, 3.131], [-4.174, -7.38, 3.131], [-8.349, -7.38, 3.131], [-8.349, -1.476, 3.131], [-4.174, -1.476, 3.131], [0.0, 0.0, 5.218], [-4.174, 0.0, 5.218], [-8.349, -5.904, 5.218], [-4.174, -5.904, 5.218], [-2.087, -4.428, 5.218], [-6.262, -4.428, 5.218], [-10.436, -10.331, 5.218], [-6.262, -10.331, 5.218], [-8.334, -7.429, 7.233], [-4.154, -7.417, 7.253], [-10.428, -8.85, 7.25], [-4.203, -1.475, 7.302], [-6.32, -2.934, 7.305], [-2.117, -2.964, 7.348], [-6.223, -8.889, 7.376], [-8.381, -1.447, 7.374], [-8.261, -11.649, 9.237], [-4.155, -5.925, 9.289], [-6.39, -4.641, 9.258], [-8.623, -5.992, 9.31], [-10.413, -10.214, 9.445], [-2.191, -4.301, 9.525], [-8.334, -0.099, 9.566], [-6.134, -10.263, 9.589], [-9.661, -8.051, 11.057], [-4.47, -7.369, 11.442], [-6.186, -3.973, 11.449], [-4.018, -1.01, 11.479], [-5.735, -9.47, 11.962], [-10.258, -10.982, 11.943], [-2.65, -3.275, 11.98], [-6.983, -6.688, 12.024], [-8.456, -1.171, 12.303], [-5.781, -1.923, 12.777], [-4.524, -5.183, 12.892], [-9.685, -5.615, 12.871], [-8.161, -9.174, 13.002], [-3.14, -7.806, 13.628], [-7.712, -4.056, 13.748], [-3.466, -0.117, 13.815], [-4.216, -10.551, 13.931], [-8.438, -6.933, 14.445], [-4.193, -2.827, 14.508], [-1.535, -2.175, 14.529], [-9.896, -10.172, 14.674], [-5.91, -6.152, 14.749], [-6.471, -1.099, 15.368], [-6.421, -8.988, 15.273], [-2.359, -5.034, 15.289], [-5.616, -11.701, 15.862], [-10.011, -7.864, 16.119], [-5.826, -3.901, 16.091], [-8.433, -3.264, 16.353], [-8.335, -11.186, 16.456], [-4.209, -7.201, 16.305], [-3.479, -2.144, 17.115], [-11.822, -10.025, 16.921], [-7.686, -6.079, 17.056], [-4.167, -4.944, 17.715], [-8.387, -0.982, 17.708], [-8.285, -8.871, 17.681], [-5.814, -0.448, 18.078], [-5.72, -8.308, 18.022], [-9.991, -4.33, 18.058], [-6.509, -3.185, 18.779], [-6.457, -11.069, 18.689], [-10.66, -7.172, 18.781], [-1.611, -2.036, 19.447], [-9.871, -9.979, 19.362], [-5.822, -5.985, 19.29], [-8.406, -5.369, 19.713], [-4.202, -1.451, 19.804], [-4.155, -9.424, 19.698], [-3.504, -4.26, 20.48], [-7.648, -0.317, 20.485], [-7.6, -8.214, 20.384], [-4.304, -7.098, 20.958], [-8.418, -3.11, 21.178], [-8.432, -11.052, 21.207], [-5.828, -2.439, 21.478], [-5.811, -10.427, 21.44], [-9.814, -6.45, 21.474], [-6.535, -5.309, 21.926], [-2.311, -1.372, 22.228], [-10.643, -9.265, 22.005]]}, "structure_relaxed_in_r2scan": {"lattice_angstrom": [[-8.349, 0.0, 0.0], [-4.174, -11.807, 0.0], [-0.181, 5.065, 40.295]], "species": ["Ga", "Ga", "Ga", "Ga", "Ga", "Ga", "Sc", "Sc", "Sc", "Ga", "Ga", "Ga", "Ga", "Ga", "Ga", "Sc", "Sc", "Sc", "P", "P", "In", "Sc", "P", "P", "In", "In", "P", "P", "In", "In", "P", "In", "In", "P", "In", "In", "P", "P", "P", "In", "P", "In", "P", "P", "P", "In", "In", "In", "In", "P", "In", "In", "In", "In", "P", "P", "P", "P", "In", "In", "In", "In", "P", "P", "P", "P", "In", "In", "In", "In", "P", "P", "P", "P", "In", "In", "In", "In", "P", "P", "P", "P", "In", "In", "In", "In", "P", "P", "P", "P", "In", "In", "In", "In", "P", "P", "P", "P", "P", "P", "In", "P", "In", "In", "In", "P", "In", "In", "P", "In", "P", "P", "In", "P", "In", "P", "Ga", "P", "Ga", "Sc", "Sc", "Sc", "In", "Ga", "Ga", "P", "Ga", "Sc", "Sc", "Sc", "Ga", "Ga", "Ga", "Ga", "Ga", "Ga", "Sc", "Sc", "Sc", "Ga", "Ga", "Ga", "Ga", "Ga", "Ga", "Sc", "Sc", "Sc", "Ga", "Ga", "Ga", "Ga", "Ga", "Ga", "Sc", "Sc", "Sc", "Ga", "Ga", "Ga", "Ga", "Ga", "Ga", "Sc", "Sc", "Sc", "Ga", "Ga", "Ga", "Ga", "Ga", "Ga", "Sc", "Sc", "Sc"], "cartesian_positions_angstrom": [[-1.436, -1.386, -17.498], [-9.759, -9.246, -17.292], [-5.712, -5.274, -17.205], [-3.881, -0.815, -17.231], [-8.254, -4.719, -17.085], [-4.048, -8.596, -17.118], [-11.729, -11.346, -16.75], [-3.382, -3.548, -16.435], [-7.583, -7.457, -16.346], [-8.058, -2.33, -15.973], [-4.022, -6.433, -15.663], [-6.008, -9.806, -15.789], [-5.578, -1.77, -15.727], [-9.858, -5.705, -15.388], [-8.674, -10.846, -15.401], [-1.813, -0.647, -14.709], [-10.551, -8.743, -14.388], [-6.932, -4.424, -14.373], [-4.21, -10.571, -14.424], [-8.397, -6.931, -13.819], [-2.049, -3.713, -13.636], [-6.563, -0.217, -13.651], [-8.276, -2.256, -13.601], [-4.092, -7.229, -13.438], [-6.273, -8.551, -13.461], [-4.518, -2.391, -13.372], [-10.4, -10.17, -11.76], [-6.125, -4.319, -11.701], [-4.234, -0.09, -11.558], [-8.222, -5.89, -11.418], [-6.466, -10.206, -11.474], [-4.307, -11.507, -11.432], [-4.15, -5.883, -11.315], [-2.011, -4.537, -11.252], [-6.266, -2.919, -9.523], [-10.41, -8.899, -9.488], [-8.34, -1.39, -9.469], [-8.334, -7.399, -9.369], [-4.182, -1.439, -9.378], [-2.072, -2.865, -9.358], [-4.178, -7.459, -9.334], [-6.289, -8.884, -9.295], [-6.268, -4.39, -7.378], [-10.426, -10.313, -7.336], [-2.09, -4.406, -7.305], [-8.315, -0.008, -7.309], [-4.18, -5.893, -7.305], [-8.352, -5.88, -7.301], [-4.192, -0.0, -7.287], [-6.254, -10.38, -7.258], [-6.262, -2.952, -5.218], [-2.087, -2.952, -5.218], [-6.262, -8.855, -5.218], [-10.436, -8.855, -5.218], [-8.349, -7.38, -5.218], [-4.174, -7.38, -5.218], [-4.174, -1.476, -5.218], [-8.349, -1.476, -5.218], [-4.174, 0.0, -3.131], [0.0, 0.0, -3.131], [-4.174, -5.904, -3.131], [-8.349, -5.904, -3.131], [-6.262, -4.428, -3.131], [-2.087, -4.428, -3.131], [-6.262, -10.331, -3.131], [-10.436, -10.331, -3.131], [-6.262, -8.855, -1.044], [-10.436, -8.855, -1.044], [-2.087, -2.952, -1.044], [-6.262, -2.952, -1.044], [-4.174, -1.476, -1.044], [-8.349, -1.476, -1.044], [-4.174, -7.38, -1.044], [-8.349, -7.38, -1.044], [-4.174, -5.904, 1.044], [-8.349, -5.904, 1.044], [0.0, 0.0, 1.044], [-4.174, 0.0, 1.044], [-6.262, -10.331, 1.044], [-10.436, -10.331, 1.044], [-2.087, -4.428, 1.044], [-6.262, -4.428, 1.044], [-2.087, -2.952, 3.131], [-6.262, -2.952, 3.131], [-10.436, -8.855, 3.131], [-6.262, -8.855, 3.131], [-4.174, -7.38, 3.131], [-8.349, -7.38, 3.131], [-8.349, -1.476, 3.131], [-4.174, -1.476, 3.131], [0.0, 0.0, 5.218], [-4.174, 0.0, 5.218], [-8.349, -5.904, 5.218], [-4.174, -5.904, 5.218], [-2.087, -4.428, 5.218], [-6.262, -4.428, 5.218], [-10.436, -10.331, 5.218], [-6.262, -10.331, 5.218], [-8.319, -7.434, 7.222], [-4.143, -7.418, 7.24], [-10.413, -8.851, 7.253], [-4.194, -1.454, 7.31], [-6.314, -2.92, 7.308], [-2.107, -2.948, 7.344], [-6.204, -8.897, 7.394], [-8.375, -1.43, 7.372], [-8.224, -11.607, 9.25], [-4.166, -5.891, 9.256], [-6.398, -4.621, 9.258], [-8.626, -5.997, 9.3], [-10.408, -10.196, 9.45], [-2.189, -4.291, 9.512], [-8.334, -0.116, 9.61], [-6.098, -10.223, 9.629], [-9.708, -8.05, 11.042], [-4.453, -7.316, 11.398], [-6.246, -3.955, 11.454], [-4.005, -1.017, 11.456], [-5.7, -9.431, 12.036], [-10.22, -11.005, 11.93], [-2.629, -3.279, 11.962], [-6.994, -6.69, 11.969], [-8.453, -1.168, 12.369], [-5.757, -1.931, 12.759], [-4.499, -5.2, 12.845], [-9.689, -5.625, 12.864], [-8.159, -9.181, 12.962], [-3.226, -7.808, 13.602], [-7.693, -4.082, 13.777], [-3.477, -0.129, 13.801], [-4.166, -10.557, 13.96], [-8.39, -6.915, 14.435], [-4.162, -2.835, 14.499], [-1.552, -2.193, 14.573], [-9.891, -10.163, 14.641], [-5.847, -6.178, 14.732], [-6.468, -1.09, 15.342], [-6.43, -9.001, 15.287], [-2.322, -5.048, 15.301], [-5.621, -11.71, 15.88], [-10.007, -7.866, 16.085], [-5.828, -3.894, 16.077], [-8.407, -3.258, 16.36], [-8.31, -11.184, 16.415], [-4.183, -7.216, 16.341], [-3.523, -2.172, 17.136], [-11.827, -10.029, 16.943], [-7.691, -6.099, 17.051], [-4.179, -4.945, 17.744], [-8.355, -0.976, 17.729], [-8.288, -8.865, 17.703], [-5.793, -0.444, 18.05], [-5.722, -8.328, 18.039], [-9.998, -4.334, 18.034], [-6.486, -3.193, 18.78], [-6.449, -11.072, 18.703], [-10.633, -7.179, 18.759], [-1.623, -2.043, 19.448], [-9.892, -9.973, 19.369], [-5.841, -5.982, 19.331], [-8.41, -5.379, 19.712], [-4.226, -1.476, 19.823], [-4.142, -9.444, 19.716], [-3.533, -4.258, 20.498], [-7.669, -0.338, 20.499], [-7.638, -8.222, 20.397], [-4.288, -7.116, 20.983], [-8.421, -3.118, 21.198], [-8.437, -11.047, 21.212], [-5.863, -2.46, 21.522], [-5.822, -10.436, 21.453], [-9.884, -6.442, 21.462], [-6.542, -5.32, 21.957], [-2.337, -1.377, 22.221], [-10.659, -9.262, 22.006]]}}, {"contact_face": "(110)", "contact_strains_percent": [6.9, 0.7], "area_angstrom2": 98.6, "formula": "Ga41In49P52Sc26", "electron_barrier_eV": 0.09, "hole_barrier_eV": 1.24, "interface_energy_J_per_m2": 0.42, "rough_electron_barriers_at_the_semiconductors_upper_and_lower_faces_from_the_field_in_its_middle_eV": [0.0, 0.18], "k_mesh": [4, 2, 1], "largest_force_eV_per_angstrom": 0.103, "relaxation_settled": true, "thickest_mixed_layer_angstrom": 1.9, "contact_atoms": 67, "contact_atoms_over_3.6_angstrom_from_the_semiconductors": 40, "structure_from_the_learned_potential": {"lattice_angstrom": [[0.0, 5.904, 0.0], [-16.698, 0.0, 0.0], [-4.719, -0.639, 38.891]], "species": ["Ga", "Ga", "Ga", "Ga", "Ga", "Ga", "Sc", "Sc", "Sc", "Ga", "Ga", "Ga", "Ga", "Ga", "In", "Sc", "Sc", "Sc", "P", "P", "In", "P", "P", "In", "Sc", "P", "In", "P", "P", "In", "In", "In", "P", "In", "P", "P", "In", "In", "P", "P", "In", "In", "In", "In", "In", "P", "P", "P", "P", "In", "In", "In", "In", "P", "P", "P", "P", "In", "In", "In", "In", "P", "P", "P", "P", "In", "In", "In", "In", "P", "P", "P", "P", "In", "In", "In", "In", "P", "P", "P", "P", "In", "In", "In", "In", "P", "P", "P", "P", "In", "P", "In", "In", "P", "In", "P", "P", "P", "In", "In", "P", "P", "In", "P", "In", "P", "In", "In", "In", "In", "P", "P", "P", "In", "In", "Sc", "P", "P", "P", "P", "Sc", "Sc", "Sc", "Ga", "Ga", "Ga", "Ga", "Ga", "Ga", "Sc", "Sc", "Sc", "Ga", "Ga", "Ga", "Ga", "Ga", "Ga", "Sc", "Sc", "Sc", "Ga", "Ga", "Ga", "Ga", "Ga", "Ga", "Sc", "Sc", "Sc", "Ga", "Ga", "Ga", "Ga", "Ga", "Ga", "Sc", "Sc", "Sc", "Ga", "Ga", "Ga", "Ga", "Ga", "Ga", "Sc", "Sc", "Sc"], "cartesian_positions_angstrom": [[-2.739, 1.676, -15.414], [-13.801, 1.706, -15.332], [-8.18, 1.592, -15.242], [-4.224, 3.821, -15.23], [-9.501, 3.766, -15.118], [-15.192, 3.949, -14.973], [-11.005, 1.422, -14.392], [-5.491, 1.299, -14.378], [-0.003, 1.46, -14.116], [-2.603, 5.582, -13.893], [-13.483, 5.64, -13.776], [-0.423, 4.186, -13.354], [-11.079, 4.436, -13.333], [-5.895, 4.404, -13.353], [-8.39, 5.701, -12.984], [-13.51, 3.073, -12.809], [-3.043, 2.965, -12.843], [-8.304, 2.782, -12.441], [-5.66, 2.375, -11.988], [-10.952, 2.387, -11.941], [-4.135, 5.892, -11.566], [-14.69, 1.439, -11.341], [-1.878, 1.402, -11.315], [-16.597, 5.655, -11.284], [-12.39, 0.277, -11.288], [-8.339, 4.453, -9.774], [-6.252, 3.035, -9.439], [-12.541, 4.458, -9.387], [-4.156, 4.509, -9.392], [-10.402, 3.052, -9.355], [-2.071, 2.985, -9.312], [-14.622, 2.947, -9.273], [-16.678, 4.398, -9.138], [-8.325, 5.782, -7.456], [-6.287, 1.475, -7.397], [-10.392, 1.435, -7.37], [-12.507, 5.892, -7.278], [-4.191, 0.031, -7.271], [-2.116, 1.491, -7.271], [-14.575, 1.458, -7.241], [-0.004, 0.084, -7.193], [-10.436, 2.952, -5.218], [-6.262, 2.952, -5.218], [-2.087, 2.952, -5.218], [-14.611, 2.952, -5.218], [-12.524, 4.428, -5.218], [-8.349, 4.428, -5.218], [-4.174, 4.428, -5.218], [0.0, 4.428, -5.218], [-8.349, 0.0, -3.131], [-4.174, 0.0, -3.131], [0.0, 0.0, -3.131], [-12.524, 0.0, -3.131], [-10.436, 1.476, -3.131], [-6.262, 1.476, -3.131], [-2.087, 1.476, -3.131], [-14.611, 1.476, -3.131], [-6.262, 2.952, -1.044], [-2.087, 2.952, -1.044], [-14.611, 2.952, -1.044], [-10.436, 2.952, -1.044], [-8.349, 4.428, -1.044], [-4.174, 4.428, -1.044], [0.0, 4.428, -1.044], [-12.524, 4.428, -1.044], [-4.174, 0.0, 1.044], [0.0, 0.0, 1.044], [-12.524, 0.0, 1.044], [-8.349, 0.0, 1.044], [-6.262, 1.476, 1.044], [-2.087, 1.476, 1.044], [-14.611, 1.476, 1.044], [-10.436, 1.476, 1.044], [-2.087, 2.952, 3.131], [-14.611, 2.952, 3.131], [-10.436, 2.952, 3.131], [-6.262, 2.952, 3.131], [-4.174, 4.428, 3.131], [0.0, 4.428, 3.131], [-12.524, 4.428, 3.131], [-8.349, 4.428, 3.131], [0.0, 0.0, 5.218], [-12.524, 0.0, 5.218], [-8.349, 0.0, 5.218], [-4.174, 0.0, 5.218], [-2.087, 1.476, 5.218], [-14.611, 1.476, 5.218], [-10.436, 1.476, 5.218], [-6.262, 1.476, 5.218], [-6.277, 2.992, 7.224], [-4.162, 4.407, 7.274], [-2.048, 2.966, 7.275], [-10.508, 2.954, 7.291], [-8.393, 4.395, 7.296], [-14.59, 2.925, 7.339], [-16.662, 4.439, 7.346], [-12.549, 4.478, 7.386], [-6.314, 1.428, 9.225], [-4.185, 0.03, 9.296], [-8.416, 5.903, 9.328], [-2.073, 1.448, 9.344], [-10.463, 1.476, 9.397], [-16.667, 0.013, 9.441], [-14.598, 1.524, 9.524], [-12.537, 5.883, 9.566], [-4.245, 4.185, 11.22], [-6.555, 2.923, 11.215], [-1.925, 2.981, 11.347], [-10.423, 2.975, 11.43], [-14.649, 3.198, 11.492], [-8.405, 4.64, 11.576], [-0.071, 4.646, 11.648], [-12.42, 4.492, 11.757], [-4.166, 5.828, 13.201], [-6.999, 0.938, 13.27], [-4.39, 2.914, 13.529], [-2.178, 1.575, 13.568], [-14.195, 0.3, 13.612], [-10.025, 1.711, 13.743], [-15.18, 2.333, 13.952], [-8.261, 3.698, 14.052], [-0.104, 5.863, 14.088], [-11.653, 5.625, 14.133], [-2.417, 4.375, 14.98], [-13.846, 4.038, 15.042], [-6.136, 5.084, 15.174], [-0.395, 2.805, 15.404], [-11.54, 2.663, 15.367], [-6.137, 2.456, 15.584], [-8.536, 0.898, 16.003], [-3.035, 1.212, 16.114], [-14.132, 0.972, 16.142], [-9.878, 4.409, 16.396], [-4.224, 4.182, 16.719], [-15.529, 4.46, 16.861], [-0.207, 0.765, 17.011], [-11.396, 0.592, 16.966], [-5.692, 0.648, 17.296], [-12.775, 3.985, 17.689], [-7.281, 3.977, 17.707], [-1.581, 4.03, 17.716], [-15.248, 2.43, 18.352], [-9.804, 2.486, 18.136], [-4.014, 2.408, 18.508], [-13.076, 0.936, 18.837], [-7.656, 0.907, 18.809], [-1.923, 0.913, 18.868], [-15.598, 5.265, 19.514], [-10.042, 5.247, 19.334], [-4.435, 5.208, 19.507], [-11.47, 2.692, 20.053], [-5.944, 2.615, 20.098], [-0.319, 2.631, 20.124], [-1.669, 4.867, 20.501], [-12.842, 4.884, 20.423], [-7.25, 4.89, 20.454], [-14.249, 2.304, 21.11], [-8.746, 2.332, 21.004], [-3.123, 2.343, 21.2], [-0.04, 0.685, 21.785], [-11.241, 0.734, 21.711], [-5.597, 0.737, 21.814], [-14.507, 5.149, 22.295], [-9.061, 5.206, 22.152], [-3.458, 5.245, 22.282], [-0.308, 3.534, 22.809], [-11.547, 3.674, 22.765], [-5.964, 3.601, 22.823]]}, "structure_relaxed_in_r2scan": {"lattice_angstrom": [[0.0, 5.904, 0.0], [-16.698, 0.0, 0.0], [-4.706, -0.603, 38.887]], "species": ["Ga", "Ga", "Ga", "Ga", "Ga", "Ga", "Sc", "Sc", "Sc", "Ga", "Ga", "Ga", "Ga", "Ga", "In", "Sc", "Sc", "Sc", "P", "P", "In", "P", "P", "In", "Sc", "P", "In", "P", "P", "In", "In", "In", "P", "In", "P", "P", "In", "In", "P", "P", "In", "In", "In", "In", "In", "P", "P", "P", "P", "In", "In", "In", "In", "P", "P", "P", "P", "In", "In", "In", "In", "P", "P", "P", "P", "In", "In", "In", "In", "P", "P", "P", "P", "In", "In", "In", "In", "P", "P", "P", "P", "In", "In", "In", "In", "P", "P", "P", "P", "In", "P", "In", "In", "P", "In", "P", "P", "P", "In", "In", "P", "P", "In", "P", "In", "P", "In", "In", "In", "In", "P", "P", "P", "In", "In", "Sc", "P", "P", "P", "P", "Sc", "Sc", "Sc", "Ga", "Ga", "Ga", "Ga", "Ga", "Ga", "Sc", "Sc", "Sc", "Ga", "Ga", "Ga", "Ga", "Ga", "Ga", "Sc", "Sc", "Sc", "Ga", "Ga", "Ga", "Ga", "Ga", "Ga", "Sc", "Sc", "Sc", "Ga", "Ga", "Ga", "Ga", "Ga", "Ga", "Sc", "Sc", "Sc", "Ga", "Ga", "Ga", "Ga", "Ga", "Ga", "Sc", "Sc", "Sc"], "cartesian_positions_angstrom": [[-2.748, 1.686, -15.388], [-13.863, 1.674, -15.28], [-8.202, 1.619, -15.298], [-4.205, 3.796, -15.202], [-9.517, 3.749, -15.139], [-15.157, 3.917, -14.972], [-11.016, 1.422, -14.398], [-5.513, 1.258, -14.378], [-0.032, 1.445, -14.108], [-2.614, 5.544, -13.951], [-13.575, 5.643, -13.703], [-0.436, 4.221, -13.396], [-11.101, 4.432, -13.364], [-5.88, 4.358, -13.298], [-8.407, 5.713, -13.195], [-13.526, 3.049, -12.789], [-3.073, 2.958, -12.804], [-8.339, 2.82, -12.46], [-5.715, 2.309, -11.968], [-10.973, 2.424, -11.943], [-4.097, 5.888, -11.615], [-14.645, 1.389, -11.298], [-1.845, 1.415, -11.315], [-16.584, 5.647, -11.291], [-12.318, 0.247, -11.315], [-8.332, 4.477, -9.764], [-6.232, 3.049, -9.445], [-12.535, 4.47, -9.357], [-4.139, 4.526, -9.405], [-10.412, 3.062, -9.364], [-2.061, 2.998, -9.329], [-14.593, 2.945, -9.278], [-16.661, 4.391, -9.144], [-8.324, 5.793, -7.467], [-6.282, 1.484, -7.384], [-10.389, 1.45, -7.356], [-12.501, 5.911, -7.281], [-4.185, 0.033, -7.29], [-2.11, 1.497, -7.27], [-14.578, 1.462, -7.228], [-0.002, 0.083, -7.214], [-10.436, 2.952, -5.218], [-6.262, 2.952, -5.218], [-2.087, 2.952, -5.218], [-14.611, 2.952, -5.218], [-12.524, 4.428, -5.218], [-8.349, 4.428, -5.218], [-4.174, 4.428, -5.218], [0.0, 4.428, -5.218], [-8.349, 0.0, -3.131], [-4.174, 0.0, -3.131], [0.0, 0.0, -3.131], [-12.524, 0.0, -3.131], [-10.436, 1.476, -3.131], [-6.262, 1.476, -3.131], [-2.087, 1.476, -3.131], [-14.611, 1.476, -3.131], [-6.262, 2.952, -1.044], [-2.087, 2.952, -1.044], [-14.611, 2.952, -1.044], [-10.436, 2.952, -1.044], [-8.349, 4.428, -1.044], [-4.174, 4.428, -1.044], [0.0, 4.428, -1.044], [-12.524, 4.428, -1.044], [-4.174, 0.0, 1.044], [0.0, 0.0, 1.044], [-12.524, 0.0, 1.044], [-8.349, 0.0, 1.044], [-6.262, 1.476, 1.044], [-2.087, 1.476, 1.044], [-14.611, 1.476, 1.044], [-10.436, 1.476, 1.044], [-2.087, 2.952, 3.131], [-14.611, 2.952, 3.131], [-10.436, 2.952, 3.131], [-6.262, 2.952, 3.131], [-4.174, 4.428, 3.131], [0.0, 4.428, 3.131], [-12.524, 4.428, 3.131], [-8.349, 4.428, 3.131], [0.0, 0.0, 5.218], [-12.524, 0.0, 5.218], [-8.349, 0.0, 5.218], [-4.174, 0.0, 5.218], [-2.087, 1.476, 5.218], [-14.611, 1.476, 5.218], [-10.436, 1.476, 5.218], [-6.262, 1.476, 5.218], [-6.276, 2.989, 7.239], [-4.168, 4.42, 7.272], [-2.057, 2.974, 7.283], [-10.505, 2.952, 7.306], [-8.393, 4.396, 7.282], [-14.584, 2.924, 7.346], [-16.662, 4.438, 7.333], [-12.547, 4.481, 7.377], [-6.325, 1.441, 9.238], [-4.197, 0.043, 9.31], [-8.407, 5.891, 9.331], [-2.075, 1.456, 9.336], [-10.457, 1.471, 9.392], [-16.668, 0.023, 9.429], [-14.588, 1.523, 9.514], [-12.521, 5.868, 9.585], [-4.256, 4.218, 11.221], [-6.562, 2.927, 11.252], [-1.941, 3.003, 11.335], [-10.406, 2.962, 11.448], [-14.652, 3.215, 11.478], [-8.402, 4.664, 11.576], [-0.073, 4.665, 11.626], [-12.412, 4.471, 11.758], [-4.163, 5.886, 13.212], [-6.991, 0.929, 13.257], [-4.391, 2.962, 13.473], [-2.165, 1.683, 13.605], [-14.224, 0.246, 13.671], [-10.022, 1.68, 13.748], [-15.208, 2.332, 13.897], [-8.278, 3.636, 14.037], [-0.112, 5.875, 14.084], [-11.675, 5.63, 14.167], [-2.385, 4.326, 14.96], [-13.826, 3.974, 15.085], [-6.148, 5.023, 15.166], [-0.324, 2.801, 15.461], [-11.5, 2.636, 15.404], [-6.068, 2.425, 15.559], [-8.506, 0.87, 16.012], [-3.029, 1.172, 16.09], [-14.119, 1.044, 16.128], [-9.882, 4.392, 16.435], [-4.226, 4.161, 16.725], [-15.536, 4.494, 16.864], [-0.187, 0.749, 17.027], [-11.374, 0.558, 16.966], [-5.69, 0.6, 17.271], [-12.792, 3.997, 17.68], [-7.286, 3.94, 17.712], [-1.602, 3.991, 17.76], [-15.278, 2.442, 18.383], [-9.81, 2.434, 18.143], [-4.053, 2.351, 18.485], [-13.05, 0.966, 18.838], [-7.634, 0.89, 18.811], [-1.92, 0.945, 18.855], [-15.597, 5.284, 19.542], [-10.015, 5.229, 19.372], [-4.444, 5.218, 19.515], [-11.478, 2.705, 20.066], [-5.952, 2.599, 20.105], [-0.361, 2.65, 20.162], [-1.669, 4.891, 20.479], [-12.822, 4.898, 20.401], [-7.247, 4.859, 20.434], [-14.274, 2.335, 21.107], [-8.759, 2.363, 21.007], [-3.152, 2.348, 21.193], [-0.084, 0.709, 21.819], [-11.229, 0.73, 21.702], [-5.602, 0.722, 21.818], [-14.498, 5.19, 22.288], [-9.016, 5.225, 22.176], [-3.428, 5.253, 22.283], [-0.324, 3.572, 22.846], [-11.533, 3.69, 22.784], [-5.973, 3.59, 22.81]]}}], "notes_on_the_results": {"notes": ["in cell 1 the two interfaces together are rich in the semiconductor's anions, as the search could choose among a face's endings and add atoms; a real contact with fewer to draw on could have another barrier", "at electron barriers under 0.09 eV the Fermi level is inside r²SCAN's own conduction band, whose electrons may hold the barrier up", "in 2 of its 3 cells the two crystals have mixed, so the interface isn't abrupt: the barrier there is that of the mixed layer found, and not of the contact's own crystal and face, and the interface energy includes the heat of that reaction, as far as this thin cell and short search let it go", "the search could add or remove atoms at the chemical potentials given, as if from a reservoir, and the interface energy includes what that gained; had the two crystals been their only source, with pure elements left over, the same cells would give 0.93 J/m², or less if those elements reacted in turn"]}, "run_times": ["structure search with the learned potential PET-MAD, 3 runs (158 to 175 atoms): 1,036 to 1,148 s each on 16 vCPUs (AMD EPYC).", "r²SCAN relaxation in our DFT code, 3 runs (158 to 175 atoms): 182 to 206 s each on 16 vCPUs (AMD EPYC).", "r²SCAN single point in our DFT code (158 atoms): 457 s on 16 vCPUs (AMD EPYC).", "r²SCAN single point in our DFT code (175 atoms): 82 s on 60 vCPUs (AMD EPYC).", "r²SCAN single point in our DFT code (168 atoms): 158 s on 16 vCPUs (AMD EPYC)."]}